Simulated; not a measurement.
{"formula": "AgCd2AlS4", "space_group": "I-42m", "property": "point defect", "of": {"defect": "interstitial H"}, "method": {"name": "HSE06 supercell at one k-point, with the atoms held where r²SCAN left them after a search in PBEsol, and corrected for its size", "program": "VASP 6.6.1, with our DFT code for the band gap and the permittivities, and pydefect 0.10.1 for the correction", "known_error": "Hydrogen's levels were 0.09 eV from measured ones on average in eight semiconductors."}, "notes": ["Charges from +1 to −1 were calculated, in a supercell of 48 atoms whose images lie 10.7 Å apart. There, at one mean-value k-point, away from Γ, VASP relaxed eleven defect structures with PBEsol, and then, with r²SCAN, the best at each charge that the defect held. A relaxation stops, often at its first step in the second functional, once it is predicted to gain under 4 meV more in the first or 8 meV in the second, and that gain is counted. One that runs out of steps may have up to 50 meV left. The size correction (after Kumagai and Oba) uses a static permittivity of 8.3 to 8.6 by axis.", "Only its likeliest places were calculated, so a lower one may have been missed. Only the nearest neighbours are listed, so longer bonds may be left out.", "The remaining notes are on the crystal's structure and ground state.", "r²SCAN puts Cu's and Ag's filled d levels too high, so such a compound's gap is typically 0.6 to 1.1 eV too narrow, and can close."], "caution": "Some of these results are doubtful; see the notes after them.", "values": {"host_band_gap_eV": 2.47, "stable_charges": [1, -1], "transition_levels": [{"charges": "+1/-1", "above_valence_band_eV": 2.1, "below_conduction_band_eV": 0.37}]}, "structure": {"cell": {"a": 5.818, "c": 10.997}, "sites": [["Ag", "2a", 0, 0, 0], ["Cd", "4d", 0, 0.5, 0.25], ["Al", "2b", 0, 0, 0.5], ["S", "8i", 0.2271, 0.2271, 0.3843]], "relaxed_in": "r²SCAN", "starting_structure": "a calculated one, made by putting other elements into a structure from the Materials Project or the Crystallography Open Database and relaxing it with the learned potential PET-OMat"}, "ground_state": {"method": "r²SCAN", "program": "our DFT code", "energy_above_hull_meV_per_atom": 0, "magnetic_order": "none"}, "notes_on_the_results": {"notes": ["VASP then ran HSE06 on three of the defect's structures and on the perfect cell, with the atoms held. Those are the states that were stable in r²SCAN or might become so, and the hybrid hasn't tested any other charge. The valence-band top is the perfect cell's highest level, moved by r²SCAN's step from its k-point to the true top, and the gap of 2.5 eV is HSE06's by our DFT code.", "As the Fermi level rises through the gap, the defect's charge goes from +1 to −1. (+1/−1) lies 2.10 eV above the valence-band top and 0.37 eV below the conduction-band bottom. It takes more than one electron at once (negative U), and there the charge 0 lies 0.33 eV higher by a hydrogen-like estimate.", "Counting from the valence-band top, the study from r²SCAN's energies, in the same gap, has (+1/−1) at 2.02 eV.", "At a charge of +1, it has 1 S at 1.38 Å. At a charge of −1, it has 1 Al at 1.70 Å and 1 Cd at 2.28 Å.", "HSE06 often makes so wide a gap too narrow, by a few tenths of an eV or, in the widest, by over 2 eV, so levels may lie further from one edge or both than is given, and one just inside the true gap may be missed."]}, "run_times": {"this_property": ["Our DFT code, r²SCAN single point (8 atoms, 75 k-points): 7 s on 4 vCPUs (AMD EPYC).", "Our DFT code, HSE06 single point with band energies (8 atoms, 75 k-points, bands at 2 k-points): 58 s on 16 vCPUs (AMD EPYC).", "Our DFT code, r²SCAN single point with band energies (8 atoms, 5×5×5 k-mesh, bands at 4 k-points): 8 s on 4 vCPUs (AMD EPYC).", "Our DFT code, r²SCAN DFPT Γ-point phonons, permittivity and Born charges with their ground state (8 atoms, 75 k-points, further k-points of its own for the field's response): 75 s on 4 vCPUs (Intel Xeon 6975P-C).", "pydefect, finite-size charge corrections, 13 runs: 2 to 3 s each on 4 vCPUs (AMD EPYC), summing to 27 s.", "Its runs, timed or not, include those on the perfect crystal, and the semilocal search for the defect's structures."]}}